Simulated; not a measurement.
{"formula": "Sr2LaGaO5", "space_group": "Fmmm", "property": "point defect", "of": {"defect": "Zr on La's site"}, "method": {"name": "DD-RSH-CAM supercell at one k-point, with the atoms held where r²SCAN left them after a search in PBEsol, and corrected for its size", "program": "VASP 6.6.1, with our DFT code for the band gap and the permittivities, and pydefect 0.10.1 for the correction", "known_error": "Seventeen donors' levels were 0.19 eV from measured ones on average, but the six deeper than 0.1 eV were 0.4 off and the worst 1.7."}, "notes": ["Charges from +1 to −1 were calculated, in a supercell of 72 atoms whose images lie 9.7 Å apart. There, at one mean-value k-point, away from Γ, VASP relaxed twelve defect structures with PBEsol, and then, with r²SCAN, the best at each charge that the defect held. A relaxation stops, often at its first step in the second functional, once it is predicted to gain under 4 meV more in the first or 8 meV in the second, and that gain is counted. One that runs out of steps may have up to 50 meV left. The size correction (after Kumagai and Oba) uses a static permittivity of 36 to 53 by axis.", "VASP then ran DD-RSH-CAM on four of the defect's structures and on the perfect cell, with the atoms held. Those are the states that were stable in r²SCAN or might become so, with any other spin that lay lowest in PBEsol but that neither of the two could hold, and the hybrid hasn't tested any other charge. The valence-band top is the perfect cell's highest level, moved by r²SCAN's step from its k-point to the true top, and the gap of 6.3 eV is DD-RSH-CAM's by our DFT code. DD-RSH-CAM's share of exact exchange falls from 100% at short range to 26% at long range, which is the inverse of the crystal's electronic permittivity, and is half way between at 0.3 Å.", "Where Zr has a partly filled d or f shell, its levels are less sure, since its structures and spins come from semilocal functionals, and a hybrid too can misplace such a shell. Much of the conduction-band bottom lies on La, whose 4f levels r²SCAN misplaces, so the defect's levels are less sure than usual.", "Each charge's spin was chosen at a k-point that splits degenerate levels, and in PBEsol unless another came close there, so a higher one may be the true one. Only the nearest neighbours are listed, so longer bonds may be left out.", "In our tests on nine oxides of Zn, Cd or main-group metals, DD-RSH-CAM's gap was always wider than the measured one, by 0.7 eV on average. So this gap may be too wide, and levels may lie nearer one edge or both than is given.", "The remaining notes are on the crystal's structure and ground state.", "The gap in r²SCAN is typically 20 to 30% too narrow, by our tests."], "caution": "Some of these results are doubtful; see the notes after them.", "values": {"host_band_gap_eV": 6.3, "stable_charges": [1, -1], "transition_levels": [{"charges": "+1/-1", "above_valence_band_eV": 4.96, "below_conduction_band_eV": 1.34}]}, "structure": {"cell": {"a": 9.583, "b": 9.702, "c": 11.353}, "sites": [["Sr", "8f", 0.25, 0.25, 0.25], ["Sr", "8g", 0.1734, 0, 0], ["La", "8h", 0, 0.3208, 0], ["Ga", "8i", 0, 0, 0.2486], ["O", "8e", 0.25, 0.25, 0], ["O", "16m", 0, 0.1474, 0.1463], ["O", "16n", 0.1429, 0, 0.356]], "relaxed_in": "r²SCAN", "starting_structure": "a calculated one from the Materials Project"}, "ground_state": {"method": "r²SCAN", "program": "our DFT code", "energy_above_hull_meV_per_atom": 4, "magnetic_order": "none"}, "notes_on_the_results": {"notes": ["As the Fermi level rises through the gap, the defect's charge goes from +1 to −1. (+1/−1) lies 4.96 eV above the valence-band top and 1.34 eV below the conduction-band bottom. It takes more than one electron at once (negative U), and there the charge 0 lies 0.39 eV higher.", "Counting from the valence-band top, the study from r²SCAN's energies, in HSE06's gap of 5.0 eV, has (+1/0) at 3.83 eV; (0/−1) unsettled at 4.08 eV. That puts (+1/0) 1.15 eV below HSE06's conduction-band bottom. That study's energy at a charge of 0 isn't plain r²SCAN's, whose self-interaction tends to spread a carrier. The trapped electron's energy is taken from its orbital, as calculated in the same structure without that carrier. Not all of that study's levels are settled.", "At a charge of +1, it has 6 O at 2.01 to 2.20 Å, where La had 8 O at 2.36 to 2.75 Å (of which 2 O are now 3.50 to 3.64 Å away), and lies 0.5 Å off the site, and one O atom has moved 0.8 Å towards the defect's site. At a charge of −1, it has 6 O at 2.01 to 2.21 Å, where La had 8 O at 2.36 to 2.75 Å (of which 2 O are now 3.50 to 3.58 Å away), and lies 0.5 Å off the site, and one O atom has moved 1.4 Å towards the defect's site.", "With self-interaction taken out, the study in r²SCAN traps an electron 1.15 eV from the conduction-band bottom, at a charge of 0. Methods can differ by half an eV or more on such a carrier, even on one structure."]}, "run_times": {"this_property": ["Our DFT code, r²SCAN DFPT permittivity and Born charges with their ground state (18 atoms, 32 k-points, further k-points of its own for the field's response): 13 s on 16 vCPUs (AMD EPYC).", "Our DFT code, RPA@r²SCAN dielectric matrix at one q-point with its ground state (18 atoms, 4 k-points, 1,101 empty bands, 150 eV screening cutoff): 21 s on 16 vCPUs (AMD EPYC).", "Our DFT code, DD-RSH-CAM single point (18 atoms, 3×3×3 k-mesh): 86 s on 16 vCPUs (Intel Xeon).", "Our DFT code, DD-RSH-CAM's screened stand-in single point with band energies (18 atoms, 3×3×3 k-mesh, bands at 2 k-points): 41 s on 16 vCPUs (AMD EPYC).", "Our DFT code, r²SCAN single point (18 atoms, 32 k-points): 14 s on 4 vCPUs (Intel Xeon).", "Our DFT code, HSE06 single point with band energies (18 atoms, 3×3×3 k-mesh, bands at 2 k-points): 72 s on 16 vCPUs (Intel Xeon).", "Our DFT code, r²SCAN single point with band energies (18 atoms, 75 k-points, bands at 4 k-points): 26 s on 4 vCPUs (Intel Xeon).", "Our DFT code, r²SCAN DFPT Γ-point phonons, permittivity and Born charges with their ground state (18 atoms, 32 k-points, further k-points of its own for the field's response): 35 s on 16 vCPUs (AMD EPYC).", "pydefect, finite-size charge corrections, 17 runs: 2 to 3 s each on 4 vCPUs, summing to 38 s.", "Its runs, timed or not, include those on the perfect crystal, and the semilocal search for the defect's structures."]}}